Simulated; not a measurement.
{"formula": "VCoPt14", "space_group": "P4/mmm", "property": "Bader charges", "method": {"name": "r²SCAN, with Bader's analysis of the density", "program": "our DFT code", "known_error": "In our tests on over 100 crystals, our DFT code's and VASP's mean charges of an element differed by 0.01 e in the median, and by about 0.3 e at most, in perchlorates, where our DFT code's match a calculation with all the electrons."}, "notes": ["Sites are numbered by element in the order of the structure's list, and are given only where an element's atoms differ by 0.05 e or more.", "A Bader charge is not an oxidation state: in a salt it's usually smaller, and in an alloy it also counts how the atoms share the space.", "Our own script averages the atoms' charges, and gives any maximum of the density on a bond between two like atoms of a non-metal or metalloid to those atoms.", "Electrons between the atoms, as in an electride, count as an atom's unless the density has a maximum there.", "The values leave out spin–orbit coupling.", "The remaining notes are on the crystal's structure and ground state.", "r²SCAN puts the magnetic metals Cr, Fe and Co too low in energy beside many of their compounds, so one that has been made can seem unstable, most of all where that element is among its competing phases.", "r²SCAN can give a metal moments that are too large, or that the real one lacks, and can choose the wrong order."], "caution": "The crystal's structure or ground state is in some doubt; see the notes after the results.", "structure": {"cell": {"a": 5.51, "c": 7.876}, "sites": [["V", "1a", 0, 0, 0], ["Co", "1c", 0.5, 0.5, 0], ["Pt", "1b", 0, 0, 0.5], ["Pt", "1d", 0.5, 0.5, 0.5], ["Pt", "2e", 0, 0.5, 0.5], ["Pt", "2f", 0, 0.5, 0], ["Pt", "8r", 0.249, 0.249, 0.2409]], "relaxed_in": "r²SCAN", "starting_structure": "a calculated one from the Alexandria database"}, "values": {"mean_charges_e": {"V": 1.45, "Co": 0.8, "Pt": -0.16}, "charges_of_unlike_sites_e": {"Pt1": -0.02, "Pt2": -0.08, "Pt3": -0.05, "Pt4": -0.27, "Pt5": -0.19}, "mean_basin_volumes_Å3": {"V": 8.9, "Co": 9.7, "Pt": 15.8}}, "ground_state": {"method": "r²SCAN", "program": "our DFT code", "energy_above_hull_meV_per_atom": 20, "magnetic_order": "ferrimagnetic", "kind_of_order_is_decided_in_this_method": false}, "notes_on_the_results": {"notes": ["The remaining notes are on the crystal's structure and ground state.", "The magnetic order is undecided, since the lowest states are too close to rank with confidence."]}, "run_times": {"this_property": ["Our DFT code, r²SCAN single point with Bader charges (16 atoms, 864 k-points, spin-polarised): 3.7 min on 16 vCPUs (Intel Xeon)."]}}